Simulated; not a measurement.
{"film": "amorphous In–Ga–Zn oxide (In:Ga:Zn = 10:1:1)", "defect": "one added O", "series": "Added O atoms in amorphous In–Ga–Zn oxide (In:Ga:Zn = 10:1:1), from site to site", "method": "Plane-wave PAW DFT in our DFT code, at the one k-point (¼, ¼, ¼) and at the film's own fixed lattice. r²SCAN found the structures, with the middle of a smooth cutoff at 330 eV in the searches and then at 540 eV. HSE06, DD-PBE0 and HISS are single points at those structures, at 510 eV. DD-PBE0 has 1/ε∞ = 0.25 of exact exchange, by the film's calculated ε∞, and HISS is a double range-separated hybrid. An even number of electrons was relaxed without spin, and then tested for a lower magnetic state in r²SCAN, but in the hybrids only at a peroxide's saddles with a narrow gap. \"HSE06, relaxed\" is no single point, but has each structure converged again in HSE06. At each charge DFT relaxed starting structures about the site. Where a first round of those gave a form of the wanted sort, with an even number of electrons, a learned potential proposed more. The lowest form of that sort was taken, which needn't be the lowest in the cell. Where hops were searched, it then settled, step by step, into any lower minimum that it reaches with its charge kept, either over less than 0.2 eV or, if that minimum is no hop away, by a way no higher than its lowest hop. The film wasn't annealed about it. At −2 the added O is an oxide ion like the rest, and is taken to be the one that is left over when all O are matched to the perfect film's sites by the least movement. At 0 two O are bonded, as a peroxide. The first starts lay within about 3.5 Å of the chosen O, and were followed wherever they relaxed to. The charge −1, which has one hole within 4.2 Å of the added O, was searched from their forms. A single hole counts as trapped if two atoms have at least 0.45 of its spin in r²SCAN, by Hirshfeld's moments. r²SCAN tends to spread a hole, and to distort the film too little about it. It may find none where a hybrid would, and the hybrids' single points may bind one too weakly. That, or a missed form, would make the correlation energy U too low. So a hole was also relaxed in HSE06 directly, with the metals pushed back from one O near the defect, and the spin set there. It began from r²SCAN's lowest minimum, or from the form with no hole, and r²SCAN's starts may include its result. In \"HSE06, relaxed\", levels and comparisons between sites take the lower of the two forms, unless that hole went over 4.2 Å away. Where it's over 0.1 eV the lower, those comparisons leave out the other methods' values that involve this charge, as a film's means always do. They leave out those values in every method where HSE06's hole didn't stay at the defect, and r²SCAN's lies over 0.2 eV above one that spread or went elsewhere. A formation energy has the Fermi level at the same method's conduction edge, counts O from ½O₂ at rest, and has Kumagai and Oba's correction for a charge's images. A level (q/q′) is the Fermi level at which those charges' lowest forms tie. Unless they say otherwise, levels are counted from the same method's conduction edge in the perfect cell, with its atoms at rest, so a positive one is in the band. The valence edge is that cell's highest filled level, and a level under it means that the holes would rather be in the band. Two charges' forms may lie at different places, and what is calculated from both then includes the energy of that move. The edges are from a 2×2×2 mesh through Γ. Electrons that spread over more than a quarter of the atoms are the band's, and give no value. Atoms' charges and spins, lengths and harmonic wavenumbers are r²SCAN's, the last with all but the defect's own atoms held. A free energy adds the ideal gases, those atoms' modes and an O₂'s spin states, less the chosen O's three modes for each O of the film that those atoms include or replace, and no other change in the film's vibrations or edges. To see whether the glass itself had relaxed, each of r²SCAN's forms was undone and relaxed, which can miss a gain. A form one hop away wasn't, and may include one. It's the end of a hop that was recorded, and others may end lower. In, Ga and Zn count as bonded to O, F or N within 2.65, 2.35 and 2.5 Å, and to Cl within 0.35 more. Two anions are bonded within 2.1 Å, or 2.3 with Cl. A metal's count of O leaves out an added O₂. Its bond to O is broken or made if it passes that length by 0.15 Å on both sides. Coordinates are in Å from the middle of the defect's anions, or from the O that has most of a lone hole, as are a form's distances to the chosen site and to other forms. The film's change leaves out any atom that is added or taken out, with its bonds.", "film's_making": "The film is modelled by 7 cubic, periodic and stoichiometric cells of 177 atoms, with no surface and no hydrogen of their own. A learned potential cooled each from a melt, at 30 K/ps from 1,900 to 700 K, at no pressure. Most compositions were cooled more slowly, but those like this one then tend to crystallise. 1 more of this film's cells was dropped for beginning to crystallise. r²SCAN relaxed the cells to zero pressure, though a cube keeps a shear stress of about 1 GPa, and aged them: it put a vacancy (neutral, and +2) or a proton at each O, or a hydride beside each metal atom, relaxed, undid that and relaxed again, and kept any form that was over 0.04 eV lower with no O–O or metal–metal bond. A wider search can still find lower ones. A sputtered or ALD film isn't made so, and its structure may differ.", "known_errors": "At 30 sites of ten such defects in three compositions, r²SCAN's search was repeated with up to twice the starts and other random shakes. Of their 55 forms, 51 kept their energy within 0.05 eV. The other four differed by 0.3 to 0.5 eV (20 to 35% of r²SCAN's mean gap), two each way, so a search can miss a lower form. In cells four times as large, relaxed again in r²SCAN at the lower cutoff and with no new search, 55 formation energies moved by 0.13 eV, and 39 levels by 0.12 (root mean squares; both about 9% of that gap). Those of charged added O, of two holes and of two trapped electrons moved by up to 0.5. At the same structures, 16 r²SCAN levels differed in VASP by 0.04 eV, and 47 formation energies by 0.08 (root mean squares; 3 and 6% of that gap). From each method's conduction edge, 27 two-electron levels of added O, and of N, F or Cl in an O's place, lay on average 0.60 eV higher in r²SCAN than in the RPA with G₀W₀'s edge, and 0.42 higher in HSE06 (20 and 14% of G₀W₀'s gap). DD-PBE0's and HISS's differed from the RPA's by 2 and 4% of it (root mean squares).", "lab_check": "No energy or level of this defect in an amorphous film was compared with a measurement, so those and their trends with composition are unchecked. We found no sound measured energy of a peroxide of In, Ga or Zn. In crystals, the enthalpies of making Li₂O₂, SrO₂ and BaO₂ from their metals' oxides and O₂ were compared with measured ones, at 298 K and with r²SCAN's harmonic modes. HSE06's were too high by 0.29 eV for each added O (a root mean square; 49% of their size), which misses our bar of 0.2 eV, DD-PBE0's by 49%, HISS's by 41% and r²SCAN's by 27%. HSE06's changes between metals were off by 17% of the measured changes, within our bar of 50%. HSE06's gap of amorphous InGaZnO₄ is 21% under measured ones, and DD-PBE0's and HISS's are 8 to 9% over.", "cell": {"atoms": "In60 Ga6 Zn6 O105", "side_Å": 13.36, "film's_density_g/cm³": 6.57}, "site": "cell 4, site 130, an O that was chosen at random, apart from its cell's others", "cell's_gap_eV": {"r²SCAN": 1.03, "HSE06": 2.08, "DD-PBE0": 2.76, "HISS": 2.98, "HSE06, relaxed": 2.14}, "calculated_static_permittivity_in_the_correction": 14.6, "charges": [{"charge": "0", "starting_structures": "48", "it_is": "a peroxide ion", "bonds": ["O–O at 1.461 Å"], "its_anions": [{"atom": "O", "its_metals_(and_how_many_O_each_has)": "Ga at 1.87 Å (4 O), In at 2.24 Å (6 O)", "Bader_charge_e": -0.73}, {"atom": "O", "its_metals_(and_how_many_O_each_has)": "In at 2.21 Å (6 O), In at 2.30 Å (5 O)", "Bader_charge_e": -0.69}], "from_the_chosen_site_Å": 0.54, "film's_change": {"furthest_move": "Ga by 0.56 Å", "move_over_0.5_Å": "1 Ga and 1 O", "bonds_broken": "1 Ga–O"}, "atoms_within_3.5_Å_xyz": "O 0.54 -0.32 0.37; O -0.54 0.32 -0.37; Ga 0.24 -1.96 1.22; In 0.25 0.06 -2.42; O 1.98 0.97 -1.44; In 1.49 0.61 2.17; In -2.06 1.52 0.87; O -0.84 0.99 2.49; In 0.75 2.63 -0.87; O 1.67 2.39 1.08; O -1.41 -2.12 1.96; O -1.25 2.97 -0.36; O 1.49 -1.52 2.49; O 0.65 -3.28 0.12", "its_own_atoms'_wavenumbers_cm⁻¹": [940, 539, 441, 328, 255, 186], "formation_energy_eV": {"r²SCAN": 0.73, "HSE06": 0.9, "DD-PBE0": 0.89, "HISS": 0.76, "HSE06, relaxed": 0.89}, "to_add_for_a_free_energy_eV": {"against": "0.2 bar of O₂"}}, {"charge": "−1", "starting_structures": "8, of which 6 spread the hole over many atoms", "its_anions": [{"atom": "O", "its_metals_(and_how_many_O_each_has)": "In at 2.15 Å (5 O), In at 2.29 Å (5 O), In at 2.60 Å (6 O)", "Bader_charge_e": -0.85, "spin": 0.74}], "atoms_with_at_least_0.1_of_the_hole's_spin": [{"atom": "O", "its_metals_(and_how_many_O_each_has)": "In at 2.15 Å (5 O), In at 2.29 Å (5 O), In at 2.60 Å (6 O)", "Bader_charge_e": -0.85, "spin": 0.74, "is_the_defect's_own_atom": true}, {"atom": "O", "its_metals_(and_how_many_O_each_has)": "Ga at 1.86 Å (4 O), In at 2.06 Å (5 O), In at 2.57 Å (6 O)", "Bader_charge_e": -1.21, "spin": 0.15, "from_the_first_Å": 2.69, "is_the_defect's_own_atom": false}], "from_the_chosen_site_Å": 3.43, "film's_change": {"furthest_move": "In by 1.32 Å", "move_over_0.5_Å": "1 In and 1 O", "bonds_broken": "2 In–O", "bonds_made": "1 In–O"}, "atoms_within_3.5_Å_xyz": "O 0.00 0.00 0.00; In 1.25 1.75 0.02; In 1.49 -1.73 -0.08; In -1.45 -1.54 -1.52; O 0.56 -1.70 -1.91; O -1.10 0.68 2.36; Ga -2.44 0.39 1.10; O -2.41 -1.24 0.31; O 2.67 -0.11 0.68; O -0.34 2.83 -0.96; O 0.33 -2.75 1.26; O 1.37 2.07 2.05; O 2.14 1.60 -1.80; O -1.88 0.10 -2.68; In 2.07 0.03 2.71; O -2.89 1.92 0.12", "formation_energy_eV": {"r²SCAN": 1.12, "HSE06": 1.32, "DD-PBE0": 1.01, "HISS": 0.78, "HSE06, relaxed": 1.24}, "of_which_the_images'_correction_in_r²SCAN_eV": 0.07, "the_hole_as_it_relaxed_in_HSE06_directly,_with_that_method's_lengths_and_spins": {"its_anions": [{"atom": "O", "its_metals_(and_how_many_O_each_has)": "In at 2.16 Å (5 O), In at 2.29 Å (5 O), In at 2.60 Å (6 O)", "spin": 0.86}], "atoms_with_at_least_0.1_of_the_hole's_spin": [{"atom": "O", "its_metals_(and_how_many_O_each_has)": "In at 2.16 Å (5 O), In at 2.29 Å (5 O), In at 2.60 Å (6 O)", "spin": 0.86, "is_the_defect's_own_atom": true}], "from_the_chosen_site_Å": 3.49, "from_the_other_charges'_forms_Å": {"0": 3.2, "−2": 0.3}, "film's_change": {"furthest_move": "In by 1.28 Å", "move_over_0.5_Å": "1 In and 1 O", "bonds_broken": "2 In–O", "bonds_made": "1 In–O"}, "formation_energy_eV": {"HSE06, relaxed": 1.24}}}, {"charge": "−2", "starting_structures": "39", "it_is": "an oxide ion", "its_anions": [{"atom": "O", "its_metals_(and_how_many_O_each_has)": "In at 2.06 Å (5 O), In at 2.22 Å (5 O), In at 2.33 Å (6 O)", "Bader_charge_e": -1.3}], "from_the_chosen_site_Å": 3.42, "film's_change": {"furthest_move": "In by 1.53 Å", "move_over_0.5_Å": "1 In and 1 O", "bonds_broken": "2 In–O", "bonds_made": "1 In–O"}, "atoms_within_3.5_Å_xyz": "O 0.00 0.00 0.00; In 1.21 1.67 -0.09; In 1.53 -1.60 -0.15; In -1.25 -1.31 -1.47; Ga -2.20 0.44 1.10; O -2.41 -1.17 0.28; O 0.70 -1.64 -2.03; O 2.77 0.00 0.61; O -1.13 0.83 2.58; O 0.41 -2.70 1.18; O -0.24 2.95 -1.04; O 1.41 2.15 1.96; O -1.79 0.21 -2.74; O -2.68 2.00 0.14; O 2.24 1.71 -1.86; In 2.14 0.13 2.63", "its_own_atoms'_wavenumbers_cm⁻¹": [542, 351, 275], "formation_energy_eV": {"r²SCAN": 0.34, "HSE06": 0.29, "DD-PBE0": -0.32, "HISS": -0.61, "HSE06, relaxed": 0.2}, "of_which_the_images'_correction_in_r²SCAN_eV": 0.32, "to_add_for_a_free_energy_eV": {"against": "0.2 bar of O₂", "100 °C": 0.37}}], "between_the_charges'_forms_in_r²SCAN_Å": {"0 and −1": 3.1, "0 and −2": 3.1, "−1 and −2": 0.2}, "levels_from_the_conduction_edge_eV": {"(0/−2)": {"r²SCAN": -0.2, "HSE06": -0.3, "DD-PBE0": -0.6, "HISS": -0.69, "HSE06, relaxed": -0.34}, "(0/−1)": {"r²SCAN": 0.38, "HSE06": 0.43, "DD-PBE0": 0.12, "HISS": 0.01, "HSE06, relaxed": 0.36}, "(−1/−2)": {"r²SCAN": -0.78, "HSE06": -1.03, "DD-PBE0": -1.33, "HISS": -1.39, "HSE06, relaxed": -1.04}}, "those_levels_over_the_valence_edge_eV": {"(0/−2)": {"r²SCAN": 0.83, "HSE06": 1.78, "DD-PBE0": 2.16, "HISS": 2.29, "HSE06, relaxed": 1.8}, "(0/−1)": {"r²SCAN": 1.41, "HSE06": 2.5, "DD-PBE0": 2.89, "HISS": 2.99, "HSE06, relaxed": 2.5}, "(−1/−2)": {"r²SCAN": 0.25, "HSE06": 1.05, "DD-PBE0": 1.44, "HISS": 1.59, "HSE06, relaxed": 1.1}}, "correlation_energy_U,_the_second_electron's_level_less_the_first's_eV": {"r²SCAN": -1.16, "HSE06": -1.45, "DD-PBE0": -1.45, "HISS": -1.4, "HSE06, relaxed": -1.4}, "stablest_of_these_charges_at_the_conduction_edge,_before_any_hop": {"r²SCAN": "−2", "HSE06": "−2", "DD-PBE0": "−2", "HISS": "−2", "HSE06, relaxed": "−2"}, "those_methods_agree_on_it": true, "note_on_the_runs": "A run of rough relaxations has up to four, with the time of all and the steps of the longest.", "run_times": ["rough r²SCAN relaxations of a search, in our DFT code, 35 runs (177 to 178 atoms): 218 to 1,772 s each on 4 vCPUs (AMD EPYC, Intel Xeon).", "relaxations with a learned potential, and not DFT, 2 runs (178 atoms): 8 s each on one shared H100.", "r²SCAN relaxation and single point, in our DFT code, 3 runs (178 atoms): 207 to 471 s each on 8 vCPUs (AMD EPYC, Intel Xeon).", "single points in HSE06, DD-PBE0, HISS, with the search for lower states, in our DFT code, 3 runs (178 atoms): 55 to 126 s each on one H100.", "HSE06 relaxation and single point, in our DFT code, 4 runs (178 atoms): 29 to 88 s each on one H100.", "r²SCAN force constants by finite differences, in our DFT code, 3 runs (177 to 178 atoms): 236 to 383 s each on 8 vCPUs (AMD EPYC).", "the molecule O₂ in each method, in our DFT code (2 atoms): 82 s on one H200.", "rough r²SCAN relaxations of a search, in our DFT code (177 atoms): 9 s on one H200.", "r²SCAN relaxation and single point, in our DFT code (177 atoms): 12 s on one H200.", "single points in HSE06, DD-PBE0, HISS, with the search for lower states, in our DFT code (177 atoms): 42 s on one H200.", "HSE06 relaxation and single point, in our DFT code (177 atoms): 24 s on one H200.", "single points in r²SCAN, HSE06, DD-PBE0, HISS, with the search for lower states, in our DFT code (177 atoms): 141 s on one H200.", "single points in HSE06, with the search for lower states, in our DFT code (177 atoms): 43 s on one H200."]}